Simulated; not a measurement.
{"material": "amorphous Hf₅₇Al₃₇Zr₆ oxide", "family": "amorphous high-κ oxides", "design": {"base": "Hf", "second": "Al", "second_percent": 37, "third": "Zr", "third_percent": 6, "fourth": null, "fourth_percent": 0, "nitrogen": 0}, "nominal_atomic_percent": {"Al": 13.14, "Hf": 20.25, "O": 64.48, "Zr": 2.13}, "method": "One cell of this glass, which learned potentials quenched from the melt and DFT then relaxed. One cell's values scatter about the glass's. Springs kept the hot anions from pairing. So fast a quench leaves more disorder than a real glass has, and the composition may really crystallise or unmix. VASP then calculated the cells in r²SCAN+rVV10 at one k-point, without spin. A cell counts as relaxed if no force is over 0.15 eV/Å. A learned potential proposes how the ions follow a strain or a field, and directions in which it slides are pinned. That can leave one cell's modulus a fifth too high. The moduli are Voigt's averages, an upper bound. Neighbours are counted within 1.32 times the cation's usual distance to its three nearest anions, and their means are over the cations. The mean bond length averages each kind of bond's median. The formation energy is from the elements' crystals and molecules, whose runs had their own cutoff and k-meshes, with no correction. The electrons' responses are plain r²SCAN's. The spectrum is of independent electrons on a finer mesh, with the empty bands raised by HSE06's shift. Tauc's line is fitted where α is 30,000 to 200,000 per cm, and no gap is given where it ends well below the cells' lowest transitions. The index is at 633 nm, from ε∞ in a finite field, with that spectrum's dispersion.", "check_against_measurements": {"summary": "Against measurements on dense films and bulk glasses of oxides and oxynitrides, this method's mean error, and its root-mean-square error in a change, were: density 1% low and 5% (45 cases); Young's modulus 18% low and 21% (29 cases); index 1% high and 3% (34 cases); dielectric constant κ 3% low and 37% (76 cases); Tauc gap 13% low and 23% (31 cases, and 1 with no value). Over amorphous materials of all sorts, they were 1% high and 2% for 50 bond lengths, and 1% high and 13% for 53 coordination numbers. No formation energy or thermal conductivity was compared.", "properties": {"density": {"bar": "met", "least_change_taken_as_resolved": "12%"}, "Young's modulus": {"bar": "missed, with an error in a change of 21% (23% among films), against a bar of 11% and 64% for predicting no change", "least_change_taken_as_resolved": "26%"}, "refractive index": {"bar": "missed, with an error in a change of 4.1% among films, against a bar of 3.5% and 19% for predicting no change", "least_change_taken_as_resolved": "7%"}, "dielectric constant κ": {"bar": "missed, with an error in a change of 37% (45% among films), against a bar of 15% and 90% for predicting no change", "least_change_taken_as_resolved": "57%"}, "Tauc gap": {"bar": "missed, with an error in a change of 23%, against a bar of 9% and 39% for predicting no change", "least_change_taken_as_resolved": "26%"}, "mean bond length": {"bar": "missed, with an error in a change of 2.7% among films, against a bar of 2% and 22% for predicting no change", "least_change_taken_as_resolved": "4%"}, "mean coordination number": {"bar": "missed, with an error in a change of 13% (15% among films), against a bar of 10% and 69% for predicting no change", "least_change_taken_as_resolved": "17%"}}}, "atoms_in_the_cell": {"Al": 12, "Hf": 20, "O": 64, "Zr": 3}, "density_g_per_cm3": 7.038, "youngs_modulus_gpa": 122.62, "mean_coordination": 5.657, "mean_bond_length_angstrom": 2.035, "formation_energy_ev_per_atom": -3.531, "static_dielectric_constant": 14.464, "refractive_index": 1.947, "tauc_gap_ev": 5.515, "bulk_modulus_gpa": 98.489, "shear_modulus_gpa": 47.435, "electronic_dielectric_constant": 3.692, "hse06_gap_between_levels_at_gamma_ev": 5.203, "failures": [], "structure_from_the_learned_potential": {"cubic_cell_side_angstrom": 10.736, "positions_angstrom": {"Al": [[1.525, 6.974, 8.939], [8.516, 1.056, 5.884], [5.49, 6.643, 0.68], [10.503, 0.511, 9.536], [9.586, 7.257, 7.685], [8.52, 9.563, 8.01], [8.197, 5.827, 10.704], [4.151, 3.9, 8.113], [1.725, 4.449, 6.592], [4.696, 9.333, 9.919], [2.863, 1.074, 9.052], [1.949, 9.49, 0.158]], "Hf": [[5.953, 6.893, 8.092], [2.971, 3.937, 0.475], [1.076, 9.933, 6.634], [6.043, 4.095, 2.289], [9.06, 4.251, 5.754], [5.9, 3.354, 5.631], [4.528, 9.135, 2.599], [2.978, 4.196, 4.153], [6.196, 1.207, 7.981], [0.638, 1.607, 4.751], [0.093, 5.214, 2.01], [1.37, 8.837, 3.358], [3.644, 1.343, 2.389], [8.537, 1.956, 2.977], [8.42, 2.916, 0.032], [3.813, 0.722, 5.722], [6.999, 0.313, 0.484], [3.072, 7.608, 5.938], [10.111, 7.026, 4.514], [0.054, 4.378, 9.083]], "O": [[7.913, 0.428, 4.248], [7.166, 1.909, 9.678], [4.051, 2.429, 4.276], [3.281, 8.011, 3.827], [1.23, 0.357, 8.513], [7.914, 7.838, 7.971], [4.399, 3.093, 1.784], [9.988, 8.841, 3.433], [9.531, 2.565, 4.695], [5.121, 7.128, 6.089], [4.816, 8.286, 0.69], [1.791, 1.86, 3.035], [7.871, 2.643, 6.483], [7.129, 3.34, 3.849], [9.51, 6.225, 1.004], [3.229, 2.921, 9.31], [4.201, 0.851, 7.876], [2.377, 5.749, 5.454], [4.4, 5.295, 0.533], [6.076, 10.379, 9.55], [4.096, 10.685, 3.817], [2.403, 1.871, 0.676], [1.333, 10.39, 4.554], [1.989, 1.274, 6.268], [5.121, 0.145, 1.446], [9.715, 6.188, 6.331], [3.19, 9.623, 6.221], [4.725, 5.482, 8.471], [10.687, 3.891, 7.122], [2.504, 9.684, 1.863], [1.857, 5.229, 8.29], [7.622, 10.709, 7.044], [8.939, 1.117, 0.974], [0.551, 10.598, 0.277], [1.826, 7.859, 10.388], [6.119, 6.239, 2.35], [8.117, 7.441, 4.474], [4.765, 8.251, 8.592], [9.753, 5.12, 3.922], [7.377, 4.501, 0.84], [3.256, 10.336, 10.035], [10.371, 2.331, 9.884], [0.996, 8.086, 5.305], [2.154, 4.532, 2.366], [10.502, 6.495, 8.952], [10.182, 0.512, 6.151], [6.764, 6.693, 10.157], [0.756, 6.863, 2.955], [10.287, 0.859, 3.039], [8.83, 4.58, 9.534], [7.141, 5.151, 5.849], [5.743, 1.345, 5.902], [5.711, 3.181, 7.707], [3.46, 3.738, 6.509], [1.045, 4.592, 0.128], [9.859, 3.297, 1.794], [8.973, 10.444, 9.416], [1.307, 3.555, 5.025], [6.942, 2.187, 1.608], [5.028, 4.83, 4.193], [1.935, 7.972, 7.586], [6.044, 8.602, 3.773], [7.564, 9.491, 1.571], [10.088, 8.926, 7.379]], "Zr": [[6.245, 6.607, 4.473], [0.443, 1.593, 1.403], [8.025, 9.289, 3.431]]}}, "structure_relaxed_by_dft": {"cubic_cell_side_angstrom": 10.699, "positions_angstrom": {"Al": [[1.531, 6.933, 8.926], [8.479, 1.049, 5.854], [5.501, 6.622, 0.681], [10.44, 0.495, 9.502], [9.562, 7.223, 7.67], [8.462, 9.513, 7.989], [8.191, 5.84, 10.651], [4.139, 3.898, 8.083], [1.719, 4.428, 6.557], [4.676, 9.286, 9.869], [2.845, 1.076, 9.045], [1.941, 9.459, 0.164]], "Hf": [[5.926, 6.859, 8.049], [2.975, 3.898, 0.479], [1.075, 9.903, 6.624], [5.973, 4.099, 2.227], [9.015, 4.235, 5.731], [5.846, 3.34, 5.601], [4.558, 9.086, 2.604], [2.966, 4.169, 4.117], [6.179, 1.207, 7.948], [0.629, 1.605, 4.733], [0.104, 5.202, 1.999], [1.385, 8.822, 3.338], [3.594, 1.272, 2.379], [8.481, 1.975, 2.969], [8.37, 2.931, 0.029], [3.783, 0.727, 5.71], [6.979, 0.306, 0.465], [3.067, 7.582, 5.932], [10.112, 7.0, 4.509], [0.054, 4.337, 9.047]], "O": [[7.871, 0.437, 4.224], [7.12, 1.91, 9.642], [4.006, 2.392, 4.266], [3.282, 7.991, 3.808], [1.214, 0.346, 8.498], [7.878, 7.788, 7.929], [4.347, 3.02, 1.791], [9.98, 8.82, 3.442], [9.481, 2.547, 4.683], [5.101, 7.082, 6.069], [4.782, 8.242, 0.675], [1.76, 1.901, 2.998], [7.839, 2.625, 6.472], [7.089, 3.359, 3.825], [9.495, 6.229, 1.0], [3.214, 2.921, 9.266], [4.176, 0.856, 7.856], [2.352, 5.731, 5.424], [4.508, 5.186, 0.626], [6.059, 10.324, 9.5], [4.114, 10.627, 3.814], [2.371, 1.846, 0.62], [1.382, 10.383, 4.531], [1.963, 1.289, 6.273], [5.12, 0.135, 1.436], [9.695, 6.152, 6.319], [3.175, 9.586, 6.209], [4.685, 5.47, 8.503], [10.648, 3.85, 7.091], [2.52, 9.734, 1.864], [1.849, 5.199, 8.249], [7.59, 10.663, 7.009], [8.887, 1.122, 0.978], [0.521, 10.531, 0.278], [1.841, 7.812, 10.386], [6.131, 6.272, 2.354], [8.119, 7.414, 4.466], [4.734, 8.227, 8.522], [9.738, 5.095, 3.909], [7.365, 4.531, 0.837], [3.244, 10.29, 10.0], [10.317, 2.312, 9.848], [1.014, 8.082, 5.288], [2.156, 4.551, 2.332], [10.475, 6.463, 8.939], [10.141, 0.493, 6.112], [6.748, 6.694, 10.108], [0.774, 6.849, 2.942], [10.236, 0.851, 3.028], [8.798, 4.581, 9.487], [7.102, 5.133, 5.849], [5.72, 1.341, 5.877], [5.694, 3.182, 7.68], [3.483, 3.737, 6.459], [1.052, 4.56, 0.119], [9.818, 3.296, 1.786], [8.903, 10.405, 9.396], [1.296, 3.541, 4.999], [6.905, 2.224, 1.579], [4.989, 4.814, 4.141], [1.916, 7.941, 7.575], [6.044, 8.587, 3.815], [7.535, 9.446, 1.567], [10.043, 8.896, 7.37]], "Zr": [[6.248, 6.579, 4.461], [0.415, 1.582, 1.389], [8.018, 9.258, 3.426]]}}, "run_times": ["melt and quench on the learned potential PET-MAD-S 1.6 (with VASP's single points, to correct its pressure), 6 runs (96 to 104 atoms): 3,709 to 7,655 s each on 4 vCPUs (AMD EPYC, Intel Xeon).", "r²SCAN+rVV10 relaxation in VASP, 6 runs (96 to 104 atoms): 221 to 781 s each on 16 vCPUs (AMD EPYC, Intel Xeon).", "r²SCAN response to a field in VASP, 4 runs (96 to 104 atoms): 679 to 1,730 s each on 16 vCPUs (AMD EPYC, Intel Xeon).", "r²SCAN+rVV10 force constants in VASP, 4 runs (96 to 104 atoms): 613 to 805 s each on 16 vCPUs (AMD EPYC, Intel Xeon).", "r²SCAN+rVV10 elastic constants in VASP, 6 runs (96 to 104 atoms): 943 to 1,498 s each on 16 vCPUs (AMD EPYC).", "HSE06 levels in VASP, 4 runs (96 to 104 atoms): 176 to 244 s each on 16 vCPUs (AMD EPYC).", "r²SCAN optical spectrum in VASP, 4 runs (96 to 104 atoms): 468 to 826 s each on 16 vCPUs (AMD EPYC, Intel Xeon)."]}